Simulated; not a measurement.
{"formula": "Sr3As4", "space_group": "Fdd2", "property": "surface energy and band edges", "of": {"face": "(1 0 0)", "termination": "2 As, with 3 Sr at 1.28 Å beneath it as cut"}, "method": {"name": "r²SCAN+rVV10 on a slab, with HSE06 for the band edges that are marked so", "program": "dft", "known_error": "In our tests on ten faces, ionisation energies were on average 0.4 eV off in HSE06 and 0.8 in r²SCAN, and up to 1.1 and 1.7 too low (MgO), and seven faces' affinities 0.3 and 0.4 eV off on average, and up to 0.9 and 1.2; the surface energy is untested."}, "notes": ["The band edges are the crystal's own, and leave out the face's states in the gap.", "The cut breaks 15.0 Sr–As (3.14 to 3.25 Å) and 3.7 As–As (2.47 Å) bonds per nm², for the two new faces together.", "The slab is bare and stoichiometric. A learned potential (PET-OMat) chose its cut and starting positions, from which r²SCAN+rVV10 relaxed it, with its middle held. A reconstruction may have been missed."], "caution": "Some of these results are doubtful; see the notes after them.", "structure": {"cell": {"a": 14.845, "b": 17.854, "c": 5.975}, "sites": [["Sr", "8a", 0, 0, 0], ["Sr", "16b", 0.002, 0.1672, 0.4745], ["As", "16b", 0.0859, 0.3299, 0.4811], ["As", "16b", 0.0859, 0.4978, 0.001]], "relaxed_in": "r²SCAN+rVV10", "starting_structure": "a measured one from the Crystallography Open Database", "slab": {"atoms": 42, "thickness_A": 22.3, "surface_cell": {"a": 5.98, "b": 9.41, "gamma": 108.5}}}, "values": {"surface_energy_J_per_m2": 0.7, "ionisation_energy_eV": 4.0, "electron_affinity_eV": 3.18, "ionisation_energy_hse06_eV": 4.14, "electron_affinity_hse06_eV": 2.99, "gap_at_face_eV": 0.4, "filled_surface_states_above_valence_top_eV": 0.43, "tensile_surface_stress_averaged_over_directions_N_per_m": -0.9, "outer_atoms_move_out_from_slab_middle_A": {"As": {"least": -1.27, "greatest": -0.2}}}, "ground_state": {"method": "r²SCAN+rVV10", "program": "dft", "energy_above_hull_meV_per_atom": 0, "magnetic_order": "none"}, "notes_on_the_results": {"notes": ["Relaxing forms new As–As bonds of 2.50 Å in place of severed ones.", "It moves As atoms by up to 1.4 Å, so the values are of a face that has rearranged, and may no longer end as it was cut.", "The remaining notes are on the crystal's structure and ground state.", "At its size, the gap in r²SCAN+rVV10 is typically 20 to 40% too narrow, by our tests, and can be under half the real one."]}, "run_times": {"this_property": ["The learned potential PET-OMat, first guess at the structure, which DFT may not use (14 atoms): 7 s on 4 vCPUs (AMD EPYC).", "The learned potential PET-OMat, screening and relaxations of candidate slabs, 3 runs (at most 128 atoms): from 33 s (1 face) to 3.4 min (16 faces) on 16 vCPUs, summing to 6.0 min.", "r²SCAN+rVV10 relaxation in a fixed cell, 7 runs (cell with vacuum): from 43 s (28 atoms, 12 k-points, 5 steps) to 5.4 min (84 atoms, 15 k-points, 5 steps) on 16 vCPUs (AMD EPYC), summing to 14 min.", "r²SCAN+rVV10 single point, 13 runs: from 18 s (14 atoms, 104 k-points) to 5.8 min (84 atoms, 28 k-points, cell with vacuum) on 16 vCPUs (AMD EPYC), summing to 31 min.", "r²SCAN+rVV10 single point, 4 runs: from 35 s (14 atoms, 75 k-points) to 58 s (14 atoms, 80 k-points) on 4 vCPUs (AMD EPYC), summing to 3.1 min.", "r²SCAN+rVV10 single point with band energies, 2 runs (42 atoms, cell with vacuum): 2.0 min (15 k-points, bands at 22 k-points) and 2.5 min (20 k-points, bands at 29 k-points) on 16 vCPUs (AMD EPYC).", "r²SCAN+rVV10 single point with band energies, 2 runs (14 atoms, bands at 1 k-point): 26 s (45 k-points) and 34 s (75 k-points) on 4 vCPUs (AMD EPYC).", "HSE06 single point with band energies (14 atoms, 45 k-points, bands at 3 k-points): 1.8 min on 16 vCPUs (AMD EPYC).", "HSE06 single point, 2 runs (28 atoms, 6 k-points, cell with vacuum): 7.6 to 12 min each on 16 vCPUs (AMD EPYC).", "HSE06 single point (56 atoms, 6 k-points, cell with vacuum): 93 min on 32 vCPUs (AMD EPYC).", "Together these used 70 vCPU-hours.", "These runs were for 4 cuts of its faces together."]}}